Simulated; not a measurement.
{"material": "amorphous Sc₁O₁.₂₉N₀.₁₄ on InAlAs₂", "family": "amorphous insulators on silicon, germanium and other cubic channels", "design": {"channel": "InAlAs2", "host": "Sc", "guest": null, "share": 0.3, "nitrogen": 0.1}, "what": "one periodic stack of amorphous Sc₁O₁.₂₉N₀.₁₄ and InAlAs₂(001), with two interfaces", "formula": "Al24In24Sc62As40N10O90", "method": "A stack is periodic, with two abrupt interfaces on InAlAs₂(001), and has no native oxide, interlayer, hydrogen or fixed charge. Both of the channel's faces end in Al and In. The insulator has just enough extra anions to take the electrons of the faces' cut bonds. The channel is an unstrained, ordered cell of eight atoms, and not a random alloy. The insulator was melted and quenched between the faces by the learned potential PET-MAD, with every mass set to 25 u, under restraints that keep the channel whole, its back bonds free of anions, the anions apart and the film unpolarised. Then r²SCAN relaxed it for up to about eight steps at one k-point, with the channel's inner planes held, and lined up the two sides by the potentials at their atoms. The insulator's edges are medians over 6 cells of the glass alone, which PET-MAD quenched and r²SCAN relaxed. They are from PBE0 with 1/ε∞ of exact exchange, in one snapshot of PET-MAD's zero-point and 300 K vibrations. The channel's edges are HSE06's at r²SCAN's lattice, with the valence edge raised as spin–orbit coupling raises r²SCAN's. The code is our DFT code, but for the channel's lattice and spin–orbit shift and the glass's ε∞, which are VASP's.", "check_against_measurements": {"summary": "This method failed its check, against internal photoemission from one group on 12 channels and photoemission from seven groups on silicon. Between channels, a change in the insulator's conduction edge over the channel's valence edge was 0.68 eV off (root mean square), where 0.5 was allowed and predicting no change gives 0.70. A change of insulator was 0.69 eV off for electrons, against 0.64, and 0.87 for holes, against 0.92. Without silica, both were about twice as far off as predicting no change. Against internal photoemission, the conduction edges of insulators other than silica lay 0.5 eV too low on silicon, on average, and 0.5 eV too high on germanium. Barriers for holes were 0.7 eV too high on average, and Al₂O₃'s and HfO₂'s on silicon 0.9 to 2.3 eV too high. Nine of the alloy channels weren't compared, SiGe among them. The channel's gap, which the barrier for electrons subtracts, is unchecked, as are the density, the permittivity and the bonds.", "properties": {}}, "caveats": ["The potential feels no long-range field, and it sets where the ions near the interface end up, and so the interface's dipole. Melting eight pairs again in r²SCAN moved their mean barriers by up to 0.7 eV, and the standard errors leave that out.", "A stack has a gap if r²SCAN gives it over 0.3 eV at its one k-point. The others are averaged in, and the mean is unsound if they are the majority.", "By our own rule, a cell is partly crystallised if its cations' strongest Bragg peak is over half a perfect crystal's. Glassy ones have 0.15 to 0.4 of it, and some lie between.", "The hybrid's gaps of these glasses can miss those of real films by about 2 eV either way. Silica's is 9.9 eV against a measured 8.9 (Afanas'ev and Stesmans, 2000)."], "this_stack": {"electron_barrier_ev": 1.215, "hole_barrier_ev": 2.479, "r2scan_gap_at_one_k_point_ev": 1.727}, "mean_of_all_stacks": {"electron_barrier_ev": 1.767, "hole_barrier_ev": 1.927, "percent_with_a_gap": 100.0}, "partly_crystallised": false, "strongest_bragg_peak_of_the_cations": 0.173, "mean_atom_of_the_channel_faces": {"bonds_to_insulator_anions": 2.062, "bonds_to_insulator_cations": 0.125, "bonds_along_the_face": 0.0, "share_with_under_four_bonds": 0.125}, "largest_force_left_ev_angstrom": 0.337, "quench_ps": 13.8, "structure_from_learned_potential": {"lattice_angstrom": [[11.771, 0.0, 0.0], [0.0, 11.771, 0.0], [0.0, 0.0, 32.785]], "sites_fractional": [["Al", 0.9846, 0.988, 0.4525], ["In", 0.2778, 0.2978, 0.4391], ["Al", 0.0149, 0.5386, 0.4662], ["In", 0.2537, 0.7482, 0.4498], ["Al", 0.4917, 0.0148, 0.4815], ["In", 0.7245, 0.217, 0.4505], ["Al", 0.4928, 0.4964, 0.4451], ["In", 0.7794, 0.7845, 0.4375], ["As", 0.1073, 0.3914, 0.4019], ["As", 0.3971, 0.1265, 0.4101], ["As", 0.1188, 0.8797, 0.4074], ["As", 0.3917, 0.6331, 0.4003], ["As", 0.6131, 0.3649, 0.4043], ["As", 0.8875, 0.1247, 0.4062], ["As", 0.5995, 0.889, 0.4124], ["As", 0.8971, 0.6205, 0.4073], ["Al", 0.0062, 0.2547, 0.3598], ["In", 0.2577, 0.01, 0.362], ["Al", 0.0059, 0.751, 0.3601], ["In", 0.2522, 0.5031, 0.3583], ["Al", 0.4972, 0.2445, 0.3593], ["In", 0.7456, 0.9998, 0.3611], ["Al", 0.5068, 0.758, 0.3596], ["In", 0.751, 0.4977, 0.3611], ["As", 0.1142, 0.125, 0.3142], ["As", 0.3858, 0.375, 0.3142], ["As", 0.1142, 0.625, 0.3142], ["As", 0.3858, 0.875, 0.3142], ["As", 0.6142, 0.125, 0.3142], ["As", 0.8858, 0.375, 0.3142], ["As", 0.6142, 0.625, 0.3142], ["As", 0.8858, 0.875, 0.3142], ["Al", 0.0, 0.0, 0.2693], ["In", 0.25, 0.25, 0.2693], ["Al", 0.0, 0.5, 0.2693], ["In", 0.25, 0.75, 0.2693], ["Al", 0.5, 0.0, 0.2693], ["In", 0.75, 0.25, 0.2693], ["Al", 0.5, 0.5, 0.2693], ["In", 0.75, 0.75, 0.2693], ["As", 0.1142, 0.375, 0.2244], ["As", 0.3858, 0.125, 0.2244], ["As", 0.1142, 0.875, 0.2244], ["As", 0.3858, 0.625, 0.2244], ["As", 0.6142, 0.375, 0.2244], ["As", 0.8858, 0.125, 0.2244], ["As", 0.6142, 0.875, 0.2244], ["As", 0.8858, 0.625, 0.2244], ["Al", 0.0, 0.25, 0.1795], ["In", 0.25, 0.0, 0.1795], ["Al", 0.0, 0.75, 0.1795], ["In", 0.25, 0.5, 0.1795], ["Al", 0.5, 0.25, 0.1795], ["In", 0.75, 0.0, 0.1795], ["Al", 0.5, 0.75, 0.1795], ["In", 0.75, 0.5, 0.1795], ["As", 0.1142, 0.125, 0.1346], ["As", 0.3858, 0.375, 0.1346], ["As", 0.1142, 0.625, 0.1346], ["As", 0.3858, 0.875, 0.1346], ["As", 0.6142, 0.125, 0.1346], ["As", 0.8858, 0.375, 0.1346], ["As", 0.6142, 0.625, 0.1346], ["As", 0.8858, 0.875, 0.1346], ["Al", 0.9962, 0.0, 0.0896], ["In", 0.2431, 0.261, 0.089], ["Al", 0.0028, 0.5031, 0.0882], ["In", 0.2578, 0.7447, 0.0862], ["Al", 0.5015, 0.9984, 0.0886], ["In", 0.7514, 0.2477, 0.0888], ["Al", 0.5032, 0.5006, 0.0877], ["In", 0.7531, 0.7466, 0.0892], ["As", 0.1147, 0.3877, 0.0408], ["As", 0.3942, 0.1356, 0.0463], ["As", 0.1213, 0.8856, 0.045], ["As", 0.3916, 0.6177, 0.0372], ["As", 0.6394, 0.3932, 0.0445], ["As", 0.8752, 0.1116, 0.041], ["As", 0.6161, 0.8667, 0.042], ["As", 0.8992, 0.6379, 0.0433], ["Al", 0.9976, 0.2438, 0.0014], ["In", 0.2108, 0.0646, 0.0106], ["Al", 0.0079, 0.774, 0.9961], ["In", 0.287, 0.465, 0.9874], ["Al", 0.5072, 0.2766, 0.0048], ["In", 0.7705, 0.9494, 0.9919], ["Al", 0.5362, 0.7224, 0.9936], ["In", 0.7763, 0.5242, 0.9907], ["O", 0.6756, 0.9015, 0.6203], ["Sc", 0.9163, 0.1759, 0.5523], ["O", 0.9982, 0.3973, 0.4863], ["O", 0.4548, 0.1984, 0.6599], ["Sc", 0.9191, 0.1587, 0.8718], ["Sc", 0.2706, 0.2142, 0.8395], ["O", 0.6259, 0.9124, 0.7028], ["O", 0.2811, 0.5338, 0.7319], ["Sc", 0.4176, 0.9821, 0.8443], ["Sc", 0.8552, 0.4265, 0.522], ["O", 0.7653, 0.0116, 0.5468], ["O", 0.6871, 0.6009, 0.8041], ["O", 0.5809, 0.3848, 0.6357], ["O", 0.3022, 0.8866, 0.8788], ["Sc", 0.5678, 0.4754, 0.537], ["O", 0.2411, 0.0508, 0.576], ["O", 0.956, 0.0235, 0.5833], ["Sc", 0.7612, 0.2561, 0.7007], ["N", 0.279, 0.1639, 0.9001], ["O", 0.373, 0.4353, 0.4694], ["O", 0.9125, 0.8604, 0.9687], ["O", 0.373, 0.3077, 0.7388], ["Sc", 0.5422, 0.9228, 0.7616], ["Sc", 0.9063, 0.8969, 0.9034], ["Sc", 0.668, 0.87, 0.5582], ["O", 0.7964, 0.8786, 0.765], ["Sc", 0.282, 0.4726, 0.5988], ["O", 0.6004, 0.1193, 0.4851], ["Sc", 0.622, 0.2608, 0.8632], ["O", 0.4965, 0.0787, 0.7315], ["O", 0.5764, 0.1894, 0.9672], ["Sc", 0.7908, 0.9895, 0.7098], ["O", 0.473, 0.5387, 0.7845], ["Sc", 0.4378, 0.2238, 0.9247], ["Sc", 0.0834, 0.1087, 0.7832], ["O", 0.7274, 0.9223, 0.9267], ["Sc", 0.2855, 0.5204, 0.8852], ["O", 0.0228, 0.5148, 0.6905], ["O", 0.5873, 0.5327, 0.4829], ["O", 0.6411, 0.6342, 0.9689], ["O", 0.2492, 0.3973, 0.8382], ["O", 0.6115, 0.7082, 0.5602], ["O", 0.794, 0.465, 0.7389], ["Sc", 0.7664, 0.6386, 0.5802], ["O", 0.5091, 0.7984, 0.9493], ["Sc", 0.9233, 0.908, 0.5354], ["O", 0.7966, 0.252, 0.5105], ["O", 0.356, 0.0428, 0.5047], ["O", 0.2048, 0.4293, 0.9295], ["O", 0.8198, 0.3887, 0.6552], ["O", 0.702, 0.4154, 0.9427], ["O", 0.9082, 0.491, 0.8573], ["O", 0.3329, 0.7699, 0.7145], ["Sc", 0.4008, 0.9873, 0.5635], ["O", 0.3845, 0.9245, 0.7864], ["O", 0.0829, 0.6963, 0.9614], ["Sc", 0.7306, 0.7225, 0.759], ["O", 0.1262, 0.5946, 0.8699], ["O", 0.037, 0.0424, 0.4993], ["Sc", 0.9737, 0.4514, 0.6311], ["Sc", 0.1035, 0.3568, 0.5308], ["O", 0.5841, 0.3049, 0.5582], ["Sc", 0.7244, 0.5255, 0.6847], ["O", 0.1971, 0.238, 0.7797], ["N", 0.7202, 0.1156, 0.6685], ["O", 0.7462, 0.6914, 0.7014], ["O", 0.5264, 0.917, 0.524], ["Sc", 0.0391, 0.6535, 0.5563], ["Sc", 0.4725, 0.3485, 0.6907], ["O", 0.2312, 0.6234, 0.6359], ["O", 0.1368, 0.3873, 0.633], ["Sc", 0.829, 0.6269, 0.8385], ["O", 0.062, 0.8237, 0.5596], ["O", 0.0706, 0.8364, 0.8866], ["O", 0.4803, 0.7004, 0.6619], ["O", 0.9407, 0.1601, 0.8115], ["Sc", 0.8062, 0.0283, 0.6185], ["Sc", 0.4349, 0.632, 0.7299], ["N", 0.7297, 0.482, 0.5596], ["N", 0.3352, 0.7129, 0.5049], ["O", 0.9411, 0.3598, 0.5692], ["Sc", 0.0679, 0.4408, 0.8424], ["O", 0.0072, 0.0503, 0.9053], ["Sc", 0.7328, 0.2498, 0.9543], ["Sc", 0.1765, 0.2149, 0.6129], ["Sc", 0.5957, 0.1789, 0.7701], ["Sc", 0.8771, 0.3962, 0.9106], ["O", 0.6277, 0.3149, 0.806], ["O", 0.1672, 0.5112, 0.5514], ["O", 0.2016, 0.0309, 0.7369], ["Sc", 0.1976, 0.5134, 0.6796], ["N", 0.4242, 0.3596, 0.9687], ["O", 0.3823, 0.8384, 0.595], ["N", 0.7735, 0.2398, 0.8936], ["Sc", 0.1947, 0.107, 0.5177], ["O", 0.6345, 0.0323, 0.8025], ["N", 0.121, 0.1793, 0.9778], ["O", 0.3475, 0.667, 0.851], ["Sc", 0.622, 0.4552, 0.7696], ["Sc", 0.3359, 0.1417, 0.7521], ["Sc", 0.7227, 0.3525, 0.6014], ["O", 0.1377, 0.8126, 0.7991], ["O", 0.8867, 0.8887, 0.4728], ["Sc", 0.5353, 0.4876, 0.9305], ["Sc", 0.4697, 0.2585, 0.6021], ["O", 0.8221, 0.7878, 0.5559], ["O", 0.6782, 0.6144, 0.6335], ["O", 0.5543, 0.7488, 0.7646], ["Sc", 0.1636, 0.0037, 0.8897], ["O", 0.5201, 0.0965, 0.5853], ["O", 0.8267, 0.9989, 0.8554], ["Sc", 0.3078, 0.7717, 0.6497], ["N", 0.4271, 0.5455, 0.5723], ["Sc", 0.6559, 0.9847, 0.8732], ["O", 0.5638, 0.517, 0.7091], ["Sc", 0.1901, 0.7594, 0.8523], ["Sc", 0.5068, 0.5505, 0.6307], ["Sc", 0.1535, 0.2661, 0.9264], ["O", 0.0859, 0.8245, 0.7223], ["O", 0.4044, 0.1508, 0.8091], ["O", 0.539, 0.1118, 0.8799], ["O", 0.9396, 0.5913, 0.5118], ["O", 0.9036, 0.5357, 0.9421], ["Sc", 0.0737, 0.9746, 0.6904], ["O", 0.3901, 0.5839, 0.9273], ["Sc", 0.9873, 0.8267, 0.7677], ["Sc", 0.8239, 0.0388, 0.7951], ["O", 0.8982, 0.2995, 0.9665], ["Sc", 0.243, 0.8635, 0.7524], ["O", 0.9412, 0.5943, 0.6011], ["O", 0.1097, 0.0967, 0.6466], ["O", 0.2089, 0.2626, 0.4969], ["Sc", 0.4251, 0.7574, 0.8999], ["N", 0.8396, 0.7318, 0.8867], ["O", 0.7824, 0.1911, 0.5908], ["O", 0.5043, 0.3546, 0.8904], ["Sc", 0.5601, 0.062, 0.6696], ["O", 0.5786, 0.6272, 0.8839], ["O", 0.9036, 0.6699, 0.7798], ["N", 0.5425, 0.8539, 0.8608], ["O", 0.089, 0.2054, 0.5599], ["O", 0.3697, 0.4541, 0.6554], ["Sc", 0.6361, 0.7747, 0.6614], ["O", 0.3124, 0.301, 0.5875], ["O", 0.1742, 0.8798, 0.6492], ["O", 0.0764, 0.455, 0.7817], ["Sc", 0.9563, 0.524, 0.7464], ["Sc", 0.285, 0.5525, 0.5047], ["O", 0.6169, 0.304, 0.7247], ["O", 0.1696, 0.0665, 0.8334], ["Sc", 0.9999, 0.6508, 0.9139], ["Sc", 0.1144, 0.9557, 0.6004], ["O", 0.1503, 0.5965, 0.4694], ["Sc", 0.2615, 0.4076, 0.7733], ["Sc", 0.5248, 0.6642, 0.8242], ["O", 0.9682, 0.0031, 0.753], ["O", 0.7658, 0.1397, 0.7477], ["Sc", 0.4415, 0.7242, 0.5519], ["Sc", 0.6748, 0.745, 0.9149], ["O", 0.0235, 0.3063, 0.8834], ["Sc", 0.6558, 0.1502, 0.5427], ["O", 0.9046, 0.963, 0.6673]]}, "structure_after_r2scan": {"lattice_angstrom": [[11.771, 0.0, 0.0], [0.0, 11.771, 0.0], [0.0, 0.0, 32.785]], "sites_fractional": [["Al", 0.975, 0.9875, 0.4519], ["In", 0.2654, 0.296, 0.442], ["Al", 0.9964, 0.533, 0.4661], ["In", 0.242, 0.7381, 0.4512], ["Al", 0.4659, 0.0498, 0.4821], ["In", 0.7182, 0.2234, 0.447], ["Al", 0.4841, 0.4935, 0.4461], ["In", 0.7709, 0.7785, 0.4365], ["As", 0.101, 0.3899, 0.4028], ["As", 0.3866, 0.1285, 0.4111], ["As", 0.1143, 0.8776, 0.4088], ["As", 0.3853, 0.6318, 0.4016], ["As", 0.6077, 0.3704, 0.4028], ["As", 0.8824, 0.1259, 0.4057], ["As", 0.5963, 0.8857, 0.411], ["As", 0.8917, 0.6199, 0.4062], ["Al", 0.0041, 0.2532, 0.3597], ["In", 0.253, 0.0047, 0.3623], ["Al", 0.0036, 0.7504, 0.3603], ["In", 0.2483, 0.4993, 0.3588], ["Al", 0.4951, 0.2438, 0.3594], ["In", 0.7436, 0.9962, 0.361], ["Al", 0.5047, 0.7545, 0.3599], ["In", 0.7495, 0.498, 0.36], ["As", 0.1142, 0.125, 0.3142], ["As", 0.3858, 0.375, 0.3142], ["As", 0.1142, 0.625, 0.3142], ["As", 0.3858, 0.875, 0.3142], ["As", 0.6142, 0.125, 0.3142], ["As", 0.8858, 0.375, 0.3142], ["As", 0.6142, 0.625, 0.3142], ["As", 0.8858, 0.875, 0.3142], ["Al", 0.0, 0.0, 0.2693], ["In", 0.25, 0.25, 0.2693], ["Al", 0.0, 0.5, 0.2693], ["In", 0.25, 0.75, 0.2693], ["Al", 0.5, 0.0, 0.2693], ["In", 0.75, 0.25, 0.2693], ["Al", 0.5, 0.5, 0.2693], ["In", 0.75, 0.75, 0.2693], ["As", 0.1142, 0.375, 0.2244], ["As", 0.3858, 0.125, 0.2244], ["As", 0.1142, 0.875, 0.2244], ["As", 0.3858, 0.625, 0.2244], ["As", 0.6142, 0.375, 0.2244], ["As", 0.8858, 0.125, 0.2244], ["As", 0.6142, 0.875, 0.2244], ["As", 0.8858, 0.625, 0.2244], ["Al", 0.0, 0.25, 0.1795], ["In", 0.25, 0.0, 0.1795], ["Al", 0.0, 0.75, 0.1795], ["In", 0.25, 0.5, 0.1795], ["Al", 0.5, 0.25, 0.1795], ["In", 0.75, 0.0, 0.1795], ["Al", 0.5, 0.75, 0.1795], ["In", 0.75, 0.5, 0.1795], ["As", 0.1142, 0.125, 0.1346], ["As", 0.3858, 0.375, 0.1346], ["As", 0.1142, 0.625, 0.1346], ["As", 0.3858, 0.875, 0.1346], ["As", 0.6142, 0.125, 0.1346], ["As", 0.8858, 0.375, 0.1346], ["As", 0.6142, 0.625, 0.1346], ["As", 0.8858, 0.875, 0.1346], ["Al", 0.9959, 0.9988, 0.0895], ["In", 0.2393, 0.2628, 0.0892], ["Al", 0.001, 0.504, 0.0883], ["In", 0.2566, 0.7442, 0.0867], ["Al", 0.4993, 0.9993, 0.0892], ["In", 0.7502, 0.2479, 0.0893], ["Al", 0.5011, 0.5005, 0.0876], ["In", 0.7507, 0.7484, 0.0895], ["As", 0.105, 0.3832, 0.0403], ["As", 0.3861, 0.1322, 0.0468], ["As", 0.1171, 0.8803, 0.0446], ["As", 0.3832, 0.6116, 0.0375], ["As", 0.6315, 0.3859, 0.0438], ["As", 0.8662, 0.1056, 0.042], ["As", 0.6069, 0.864, 0.0431], ["As", 0.892, 0.6342, 0.0435], ["Al", 0.9822, 0.237, 0.0016], ["In", 0.2033, 0.0609, 0.011], ["Al", 0.9976, 0.7696, 0.9969], ["In", 0.2752, 0.458, 0.9874], ["Al", 0.4959, 0.2691, 0.0051], ["In", 0.7594, 0.9445, 0.9933], ["Al", 0.5267, 0.7181, 0.9958], ["In", 0.7645, 0.5176, 0.9923], ["O", 0.6757, 0.8934, 0.616], ["Sc", 0.8943, 0.1563, 0.5493], ["O", 0.9704, 0.3921, 0.4853], ["O", 0.4164, 0.2049, 0.6678], ["Sc", 0.8971, 0.1525, 0.8723], ["Sc", 0.24, 0.209, 0.8417], ["O", 0.5773, 0.9095, 0.6958], ["O", 0.2569, 0.521, 0.7314], ["Sc", 0.3949, 0.9787, 0.8465], ["Sc", 0.8262, 0.4226, 0.5217], ["O", 0.7626, 0.0101, 0.5387], ["O", 0.6597, 0.6037, 0.8049], ["O", 0.5566, 0.3744, 0.6376], ["O", 0.2827, 0.8806, 0.8812], ["Sc", 0.5359, 0.4452, 0.5353], ["O", 0.2136, 0.0493, 0.5771], ["O", 0.9367, 0.0093, 0.5842], ["Sc", 0.7335, 0.2501, 0.6966], ["N", 0.2549, 0.155, 0.9013], ["O", 0.3674, 0.4288, 0.4722], ["O", 0.8994, 0.8542, 0.9697], ["O", 0.3577, 0.3014, 0.7458], ["Sc", 0.5226, 0.9155, 0.7594], ["Sc", 0.8875, 0.8925, 0.9046], ["Sc", 0.654, 0.8725, 0.5545], ["O", 0.7095, 0.8952, 0.7645], ["Sc", 0.2555, 0.4618, 0.6002], ["O", 0.5802, 0.1468, 0.4802], ["Sc", 0.5971, 0.2321, 0.8595], ["O", 0.4779, 0.0776, 0.7355], ["O", 0.5622, 0.1797, 0.9681], ["Sc", 0.7434, 0.9871, 0.7089], ["O", 0.4466, 0.5375, 0.7853], ["Sc", 0.4189, 0.2081, 0.9256], ["Sc", 0.0556, 0.1009, 0.7852], ["O", 0.7108, 0.9134, 0.9282], ["Sc", 0.2639, 0.5125, 0.8861], ["O", 0.9941, 0.5129, 0.691], ["O", 0.5786, 0.5182, 0.4851], ["O", 0.6361, 0.635, 0.9715], ["O", 0.2241, 0.3927, 0.839], ["O", 0.5811, 0.7221, 0.5629], ["O", 0.7677, 0.4816, 0.7403], ["Sc", 0.7348, 0.6329, 0.5776], ["O", 0.4949, 0.7902, 0.9508], ["Sc", 0.9065, 0.897, 0.5328], ["O", 0.7761, 0.2475, 0.5099], ["O", 0.3317, 0.0509, 0.5069], ["O", 0.1896, 0.4182, 0.9302], ["O", 0.7934, 0.384, 0.6552], ["O", 0.6868, 0.4106, 0.9419], ["O", 0.8829, 0.487, 0.8569], ["O", 0.3108, 0.7634, 0.7132], ["Sc", 0.3756, 0.9867, 0.5667], ["O", 0.365, 0.9255, 0.786], ["O", 0.0703, 0.6919, 0.9613], ["Sc", 0.7005, 0.7229, 0.7586], ["O", 0.1057, 0.5882, 0.8717], ["O", 0.0167, 0.0431, 0.5003], ["Sc", 0.9441, 0.4478, 0.6295], ["Sc", 0.071, 0.3561, 0.5317], ["O", 0.5574, 0.2779, 0.5615], ["Sc", 0.6983, 0.5274, 0.6852], ["O", 0.1709, 0.2315, 0.7807], ["N", 0.6842, 0.1118, 0.6663], ["O", 0.7122, 0.6976, 0.7003], ["O", 0.5272, 0.9784, 0.5282], ["Sc", 0.0148, 0.644, 0.5564], ["Sc", 0.4433, 0.3517, 0.6953], ["O", 0.2027, 0.6161, 0.6353], ["O", 0.1085, 0.3822, 0.6341], ["Sc", 0.8026, 0.6239, 0.8394], ["O", 0.0427, 0.8128, 0.5591], ["O", 0.0499, 0.8316, 0.8868], ["O", 0.4521, 0.6971, 0.6532], ["O", 0.913, 0.1602, 0.8115], ["Sc", 0.7906, 0.0241, 0.6211], ["Sc", 0.4086, 0.6246, 0.7322], ["N", 0.6946, 0.4708, 0.5605], ["N", 0.3233, 0.7004, 0.5068], ["O", 0.9147, 0.3635, 0.5694], ["Sc", 0.0426, 0.4372, 0.8431], ["O", 0.9854, 0.0468, 0.9075], ["Sc", 0.7149, 0.2423, 0.9537], ["Sc", 0.1484, 0.2063, 0.614], ["Sc", 0.5807, 0.1856, 0.7684], ["Sc", 0.8537, 0.3922, 0.9105], ["O", 0.5999, 0.3199, 0.8064], ["O", 0.143, 0.5052, 0.5526], ["O", 0.174, 0.0249, 0.7385], ["Sc", 0.1674, 0.5084, 0.6796], ["N", 0.4135, 0.3526, 0.9688], ["O", 0.3452, 0.8354, 0.5934], ["N", 0.7476, 0.2277, 0.8926], ["Sc", 0.1719, 0.1117, 0.5197], ["O", 0.6221, 0.0748, 0.8145], ["N", 0.1077, 0.1738, 0.9794], ["O", 0.3294, 0.6601, 0.8535], ["Sc", 0.5983, 0.4579, 0.7714], ["Sc", 0.3148, 0.1341, 0.7561], ["Sc", 0.6965, 0.3386, 0.6013], ["O", 0.134, 0.7998, 0.8007], ["O", 0.8831, 0.8816, 0.4701], ["Sc", 0.515, 0.4656, 0.9302], ["Sc", 0.4415, 0.2495, 0.6085], ["O", 0.797, 0.7774, 0.5485], ["O", 0.6544, 0.6085, 0.6324], ["O", 0.5233, 0.7427, 0.7631], ["Sc", 0.1412, 0.9976, 0.8921], ["O", 0.4694, 0.0766, 0.606], ["O", 0.8085, 0.9873, 0.8564], ["Sc", 0.2818, 0.7627, 0.6494], ["N", 0.4041, 0.528, 0.572], ["Sc", 0.6354, 0.9764, 0.8756], ["O", 0.5356, 0.5199, 0.7086], ["Sc", 0.1756, 0.7534, 0.8557], ["Sc", 0.4845, 0.5385, 0.6304], ["Sc", 0.1296, 0.2582, 0.9274], ["O", 0.0675, 0.8167, 0.725], ["O", 0.3724, 0.1417, 0.8141], ["O", 0.5079, 0.0918, 0.8855], ["O", 0.9172, 0.5837, 0.5114], ["O", 0.8895, 0.5267, 0.943], ["Sc", 0.051, 0.9637, 0.6907], ["O", 0.3744, 0.5716, 0.9278], ["Sc", 0.9829, 0.8152, 0.7737], ["Sc", 0.7946, 0.0381, 0.7974], ["O", 0.884, 0.2883, 0.9647], ["Sc", 0.2271, 0.8595, 0.7527], ["O", 0.9087, 0.5912, 0.6001], ["O", 0.0846, 0.0871, 0.6481], ["O", 0.189, 0.2692, 0.4997], ["Sc", 0.4109, 0.7484, 0.902], ["N", 0.8224, 0.7248, 0.8881], ["O", 0.7646, 0.1789, 0.5892], ["O", 0.4887, 0.3331, 0.8904], ["Sc", 0.5177, 0.0633, 0.6681], ["O", 0.5602, 0.6287, 0.8848], ["O", 0.875, 0.6772, 0.7808], ["N", 0.5213, 0.8486, 0.8582], ["O", 0.0606, 0.2031, 0.5608], ["O", 0.3446, 0.4501, 0.6559], ["Sc", 0.6073, 0.7727, 0.6558], ["O", 0.2865, 0.2907, 0.5908], ["O", 0.1456, 0.87, 0.6501], ["O", 0.0497, 0.4549, 0.7823], ["Sc", 0.9315, 0.5273, 0.7469], ["Sc", 0.2669, 0.5417, 0.5062], ["O", 0.5991, 0.3111, 0.7243], ["O", 0.137, 0.0618, 0.8358], ["Sc", 0.9818, 0.6463, 0.9151], ["Sc", 0.0937, 0.9432, 0.5996], ["O", 0.1325, 0.5901, 0.4718], ["Sc", 0.2359, 0.3998, 0.7748], ["Sc", 0.5013, 0.6673, 0.826], ["O", 0.9376, 0.9769, 0.7652], ["O", 0.7422, 0.135, 0.745], ["Sc", 0.4121, 0.7067, 0.5579], ["Sc", 0.661, 0.7351, 0.9185], ["O", 0.0018, 0.3018, 0.8829], ["Sc", 0.6435, 0.1392, 0.5369], ["O", 0.8774, 0.9679, 0.6734]]}, "definitions": "The barrier for holes is the channel's valence edge less the insulator's, and that for electrons is the insulator's conduction edge less the channel's. By our own rule, the glass's valence edge passes over one filled level for every 20 anions, which in oxides usually puts it 0.2 to 0.7 eV under the highest, and with nitrogen can put it further. Its conduction edge passes over up to as many empty levels that are spread over fewer than ten atoms.", "run_times": ["r²SCAN and HSE06 on the channel's crystal in our DFT code (8 atoms): 322 s on 16 vCPUs (Intel Xeon).", "melt, quench and vibrations of the glass with PET-MAD, 6 runs (107 atoms): 2,250 to 2,379 s each on 4 vCPUs (AMD EPYC).", "r²SCAN relaxation of the glass in our DFT code, 6 runs (107 atoms): 133 to 619 s each on 16 vCPUs (AMD EPYC, Intel Xeon).", "levels of the glass in our DFT code, once with HSE06 and twice with dielectric-dependent PBE0, 6 runs (107 atoms): 190 to 621 s each on 16 vCPUs (AMD EPYC, Intel Xeon).", "melt and quench of the insulator on the channel with PET-MAD, 10 runs (250 atoms): 735 to 2,441 s each on 16 vCPUs (AMD EPYC, Intel Xeon).", "r²SCAN relaxation of the stack in our DFT code, 10 runs (250 atoms): 259 to 1,109 s each on 16 vCPUs (AMD EPYC, Intel Xeon)."]}